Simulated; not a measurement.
{"formula": "La4RhAu", "space_group": "P4/mcc", "property": "relaxed structure and formation energy", "method": {"name": "r²SCAN", "program": "dft", "known_error": "On alloys and other crystals with few anions or none in our tests, it missed measured formation enthalpies by 0.05 eV per atom and volumes by 1.5% on average. Its competing phases and elements may have used any of our builds. Put on one zero, their energies agreed within 0.13 meV per atom in nine of ten, but about one magnetic run in fifty ended in another state."}, "notes": ["A learned potential took the relaxation's first steps, and DFT finished it. No distortion of lower symmetry was looked for, except any that an order of spins or orbitals brings, so the crystal may be unstable against one.", "In our tests the cohesive energies of 22 transition metals missed by 0.4 eV per atom on average, and a compound carries its elements' errors in proportion.", "The states at the Fermi level are averaged over about 0.1 eV.", "The formation energy is relative to double hcp La, fcc Rh and fcc Au."], "values": {"formation_energy_eV_per_atom": -0.55, "cohesive_energy_eV_per_atom": 4.65, "band_gap_eV": 0.0, "states_at_fermi_level_per_eV_per_atom": 0.91, "unenhanced_sommerfeld_coefficient_mJ_per_K2_per_mol_of_atoms": 2.13, "density_g_per_cm3": 7.97, "volume_Å3_per_atom": 29.7, "magnetic_order": "antiferromagnetic", "kind_of_order_is_decided_in_this_method": true, "net_moment_μB_per_formula_unit": 0.0, "dimensions_of_bonding": 3, "is_polar": false, "nearest_neighbours_Å": {"La–Rh": 3.08, "La–Au": 3.25}, "neighbours": {"La": "2 Rh at 3.08 Å, 2 Au at 3.25 Å and 7 La at 3.61 to 3.96 Å", "Rh": "8 La at 3.08 Å and 2 Rh at 3.29 Å", "Au": "8 La at 3.25 Å and 2 Au at 3.29 Å"}, "energy_above_hull_meV_per_atom": null}, "structure": {"cell": {"a": 7.355, "c": 6.587}, "sites": [["La", "8m", 0.169, 0.3114, 0], ["Rh", "2a", 0, 0, 0.25], ["Au", "2c", 0.5, 0.5, 0.25]], "relaxed_in": "r²SCAN", "before_relaxation": {"source": "a calculated one from the Alexandria database", "space_group": "P4/mcc", "cell": {"a": 7.314, "c": 6.647}, "sites": [["La", "8m", 0.1688, 0.312, 0], ["Rh", "2a", 0, 0, 0.25], ["Au", "2c", 0.5, 0.5, 0.25]]}}, "notes_on_the_results": {"notes": ["The energy above the hull has no value, since the competing phases weren't searched for spins that no one atom holds, which could lower them too. Nor were the elements, so the formation energy may be too low. The crystal's state without spin lies at least 95 meV per atom above the hull, by our list of measured and predicted phases in the same method, and perhaps much more.", "The spin density's absolute value adds up to 1.98 μB per formula unit, and the moments within atomic spheres, without their signs, to 0.08. Before it's relaxed, this state lies 9.5 meV per atom below the one without spin. DFT often gives a metal weak moments that the real one lacks, so this one's may not be real.", "Its bands and formation energy have no values with spin–orbit coupling, since the run with it ended with other moments than the run without, which may or may not be the coupling's doing. Those runs have no gap, with the coupling or without it."]}, "run_times": {"relaxation_and_ground_state": ["The learned potential PET-MAD, first guess at the structure, which DFT may not use (12 atoms): 15 s on 4 vCPUs (AMD EPYC).", "r²SCAN single point, 13 runs (12 atoms): from 25 s (96 k-points, light settings) to 4.1 min (96 k-points, spin-polarised, light settings) on 4 vCPUs (Intel Xeon), summing to 20 min.", "r²SCAN single point, 5 runs (spin-polarised, light settings): from 48 s (24 atoms, 48 k-points) to 2.1 min (12 atoms, 96 k-points) on 16 vCPUs (Intel Xeon), summing to 7.5 min.", "r²SCAN relaxation, 2 runs (12 atoms, 108 k-points, spin-polarised): 39 s (5 steps) and 42 s (6 steps) on 16 vCPUs (Intel Xeon).", "r²SCAN single point, 16 runs: from 16 s (12 atoms, 64 k-points, light settings) to 11 min (24 atoms, 32 k-points, spin-polarised, light settings) on 4 vCPUs (Intel Xeon), summing to 63 min.", "r²SCAN single point (24 atoms, 32 k-points, spin-polarised, light settings): 6.4 min on 4 vCPUs (Intel Xeon).", "r²SCAN relaxation (12 atoms, 108 k-points, spin-polarised, 5 steps): 6.9 min on 4 vCPUs (Intel Xeon).", "r²SCAN single point with band energies (12 atoms, 250 k-points, bands at 134 k-points, spin-polarised): 5.2 min on 4 vCPUs (Intel Xeon).", "r²SCAN single point with density of states (12 atoms, 54 k-points, 432-point k-mesh for the density of states, spin-polarised): 3.0 min on 4 vCPUs (Intel Xeon).", "r²SCAN+SOC single point with density of states (12 atoms, 54 k-points, 432-point k-mesh for the density of states): 28 min on 4 vCPUs (Intel Xeon).", "Together these used 11 vCPU-hours."]}}